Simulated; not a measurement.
{"formula": "LiCa3OsO6", "space_group": "R-3c", "property": "relaxed structure and ground state", "method": {"name": "B3LYP", "program": "dft", "in_general": "The crystal is relaxed with density functional theory in a plane-wave PAW code, using B3LYP, a hybrid functional that was fitted to molecules, with a fifth of exact exchange, with spin. DFT starts from a learned potential's guess (PET-MAD or PET-OMat) where that lies near the starting structure, and from the starting structure too where the guess goes far. A few collinear magnetic orders are tried wherever a moment survives, and the relaxation keeps the starting symmetry unless such an order lowers it. All this is at 0 K, for perfectly ordered crystals, without zero-point energy, spin–orbit coupling, a Hubbard U or long-range dispersion forces. Here r²SCAN relaxes each crystal first and searches its magnetic orders. B3LYP then relaxes it again on a coarser k-mesh, and its energy is corrected to the usual mesh by the change that r²SCAN shows between the two. In HSE06, where we tested it, that leaves an error of about 2 meV per atom in an insulator, and up to 20 in a metal. Where both functionals give a crystal no moments and a gap of over 0.15 eV, and r²SCAN shows that the coarser mesh displaces its structure, that is corrected in the same way."}, "structure": {"cell": {"a": 9.373, "c": 10.816}, "sites": [["Li", "6a", 0, 0, 0.25], ["Ca", "18e", 0.3483, 0, 0.25], ["Os", "6b", 0, 0, 0], ["O", "36f", 0.0318, 0.1848, 0.3946]], "relaxed_in": "B3LYP", "starting_structure": "a measured one from the Crystallography Open Database", "before_relaxation": {"space_group": "R-3c", "cell": {"a": 9.274, "c": 10.78}, "sites": [["Li", "6a", 0, 0, 0.25], ["Ca", "18e", 0.3543, 0, 0.25], ["Os", "6b", 0, 0, 0], ["O", "36f", 0.0277, 0.1835, 0.3943]]}}, "values": {"volume_Å3_per_atom": 12.47, "density_g_per_cm3": 5.01, "formation_energy_eV_per_atom": -2.529, "band_gap_eV": 2.9, "least_direct_gap_eV": 2.9, "magnetic_order": "antiferromagnetic", "net_spin_moment_μB_per_formula_unit": 0.0, "largest_atomic_spin_moment_μB": 1.39}, "measured": ["Measured at 290 K: a = 9.274 Å and c = 10.780 Å (Shi et al., Journal of the American Chemical Society, 2010; COD 4102563). The relaxed volume is 2.5% larger. In the measured cell, the relaxed fractional coordinates put every atom within 0.06 Å of its measured place."], "notes_on_the_results": {"notes": ["Relaxed LiCa₃OsO₆: space group R-3c, 22 atoms in the primitive cell, 12.47 Å³ per atom, 5.01 g/cm³", "Neighbours: Li has 6 O at 2.24 Å [distorted LiO₆ trigonal prism]. Ca has 8 O (6 at 2.31 to 2.52 and 2 at 2.85 Å). Os has 6 O at 1.97 Å [OsO₆ octahedron]. O has 1 Os at 1.97 Å, 1 Li at 2.24 Å and 4 Ca (3 at 2.31 to 2.52 and 1 at 2.85 Å). The shortest Li–Os distance is 2.70 Å, Ca–Os 3.19 Å, Li–Ca 3.26 Å and Ca–Ca 3.55 Å.", "Formation energy: −2.529 eV per atom, from bcc Li (space group Im-3m), fcc Ca (space group Fm-3m), hcp Os (space group P6_3/mmc) and O₂ molecules.", "Magnetism: antiferromagnetic, with no net moment. Spins are opposed in all of the Os–Os pairs at 5.41 Å and in all at 5.70 Å. The spins form alternating (101) layers, 3.2 Å apart. The moments within atomic spheres, whose radii are about 0.4 of each atom's shortest bond and so grow with it, are Os ±1.39, O ±0.11 μB. r²SCAN searched the magnetic orders from seven collinear starts, and its best with opposed spins was then relaxed in B3LYP, as were parallel spins. In B3LYP it lies 28 meV per Os below them. In r²SCAN itself, the best order with opposed spins lies 50 meV per Os below parallel spins.", "r²SCAN had relaxed the crystal to 12.08 Å³ per atom.", "Band gap (B3LYP): 2.90 eV, direct, at the zone-boundary point k = (0.5, 0, 0.5). On this structure r²SCAN's gap is 1.53 eV, and direct. Here k is in the reciprocal axes of the conventional cell."]}, "run_times": {"this_calculation": ["The learned potential PET-MAD, first guess at the structure, which DFT may not use (22 atoms): 15 s on 4 vCPUs (Intel Xeon).", "r²SCAN single point, 10 runs: from 5 s (22 atoms, 54 k-points, light settings) to 65 s (44 atoms, 32 k-points, spin-polarised, light settings) on 4 vCPUs, summing to 3.1 min.", "r²SCAN single point, 6 runs (spin-polarised): from 6 s to 14 s (both of those: 22 atoms, 128 k-points) on 16 vCPUs, summing to 66 s.", "r²SCAN relaxation (22 atoms, 108 k-points, spin-polarised, 6 steps): 13 s on 16 vCPUs (AMD EPYC).", "B3LYP single point, 3 runs (22 atoms, spin-polarised): from 34 s (32 k-points) to 86 s (3×3×3 k-mesh) on 16 vCPUs (Intel Xeon), summing to 2.8 min.", "PBEsol+U single point, 2 runs (22 atoms, 3×3×3 k-mesh, spin-polarised): 6 to 12 s each on 4 vCPUs (Intel Xeon).", "B3LYP single point, 2 runs (22 atoms, 3×3×3 k-mesh, spin-polarised): 2.2 to 4.9 min each on 16 vCPUs (Intel Xeon).", "B3LYP relaxation, 2 runs (22 atoms, 3×3×3 k-mesh, spin-polarised, 5 steps): 1.8 to 2.1 min each on 16 vCPUs (Intel Xeon).", "r²SCAN single point with band energies, 3 runs (22 atoms, 128 k-points, spin-polarised): from 11 s (bands at 38 k-points) to 41 s (bands at 52 k-points) on 16 vCPUs, summing to 80 s.", "Together these used 4.6 vCPU-hours."]}}